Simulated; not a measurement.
{"formula": "CoPd12In3", "space_group": "P4/mmm", "property": "relaxed structure and formation energy", "method": {"name": "r²SCAN", "program": "dft", "known_error": "On magnetic metals in our tests, it missed measured formation enthalpies by 0.08 eV per atom and volumes by 2% on average. Its competing phases and elements may have used any of our builds. Put on one zero, their energies agreed within 0.13 meV per atom in nine of ten, but about one magnetic run in fifty ended in another state."}, "notes": ["A learned potential took the relaxation's first steps, and DFT finished it. No distortion of lower symmetry was looked for, except any that an order of spins or orbitals brings, so the crystal may be unstable against one.", "The hull is built from a list of measured and predicted phases of these elements, in the same method. Most of those were relaxed by a learned potential and then loosely by DFT, which in a few left the potential's cell as it was.", "In our tests the cohesive energies of 22 transition metals missed by 0.4 eV per atom on average, and a compound carries its elements' errors in proportion.", "The states at the Fermi level are averaged over about 0.1 eV.", "A label such as Pd1 counts that element's sites, in the structure's order.", "Our list of phases has no other structure of this formula, so none was compared.", "r²SCAN puts the magnetic metals Cr, Fe and Co too low in energy beside many of their compounds, so one that has been made can seem unstable, most of all where that element is among its competing phases. In our tests, the formation energies of CoSb, Co₂P, Zr₂Co, HfCo₂, FeGe, FeSi and Cr₃Si lay about 0.1 to 0.2 eV per atom above measured ones, but those of Pt's alloys with Cr or Fe (CrPt₃, FePt, FePt₃ and Fe₃Pt) lay about as far below.", "r²SCAN can give a metal moments that are too large, or that the real one lacks, and can choose the wrong order."], "values": {"formation_energy_eV_per_atom": -0.351, "energy_above_hull_meV_per_atom": 37, "cohesive_energy_eV_per_atom": 4.17, "band_gap_eV": 0.0, "states_at_fermi_level_per_eV_per_atom": 0.78, "unenhanced_sommerfeld_coefficient_mJ_per_K2_per_mol_of_atoms": 1.85, "density_g_per_cm3": 11.22, "volume_Å3_per_atom": 15.54, "magnetic_order": "antiferromagnetic", "kind_of_order_is_decided_in_this_method": true, "net_moment_μB_per_formula_unit": 0.0, "dimensions_of_bonding": 3, "is_polar": false, "nearest_neighbours_Å": {"Co–Pd": 2.7, "Pd–Pd": 2.7, "Pd–In": 2.81}, "neighbours": {"Co": "12 Pd (8 at 2.70 and 4 at 2.81 Å) [cuboctahedron]", "Pd1": "8 Pd at 2.70 Å and 4 Co at 2.81 Å [cuboctahedron]", "Pd2, Pd3 and Pd5": "4 In at 2.81 to 2.83 Å and 8 Pd at 2.81 to 2.83 Å [cuboctahedron]", "Pd4": "2 Co at 2.70 Å, 8 Pd (2 at 2.70, 4 at 2.81 and 2 at 2.82 Å) and 2 In at 2.83 Å [cuboctahedron]", "In1 and In2": "12 Pd at 2.81 to 2.83 Å [cuboctahedron]"}, "shortest_distances_of_other_pairs_Å": {"Co–In": 3.85, "Co–Co": 3.98, "In–In": 3.98}, "lowest_mixture_of_other_formulas": [{"formula": "Pd4In", "space_group": "I4/m", "share_of_atoms": 0.938, "formation_energy_eV_per_atom": -0.414, "structure_is_from": "our own calculations"}, {"formula": "Co", "share_of_atoms": 0.062}], "energy_above_that_mixture_meV_per_atom": 37}, "structure": {"cell": {"a": 3.977, "c": 15.723}, "sites": [["Co", "1a", 0, 0, 0], ["Pd", "1c", 0.5, 0.5, 0], ["Pd", "1d", 0.5, 0.5, 0.5], ["Pd", "2h", 0.5, 0.5, 0.2434], ["Pd", "4i", 0, 0.5, 0.1163], ["Pd", "4i", 0, 0.5, 0.3716], ["In", "1b", 0, 0, 0.5], ["In", "2g", 0, 0, 0.2446]], "relaxed_in": "r²SCAN", "before_relaxation": {"source": "a calculated one from the Alexandria database", "space_group": "P4/mmm", "cell": {"a": 3.998, "c": 15.946}, "sites": [["Co", "1a", 0, 0, 0], ["Pd", "1c", 0.5, 0.5, 0], ["Pd", "1d", 0.5, 0.5, 0.5], ["Pd", "2h", 0.5, 0.5, 0.2428], ["Pd", "4i", 0, 0.5, 0.1152], ["Pd", "4i", 0, 0.5, 0.3715], ["In", "1b", 0, 0, 0.5], ["In", "2g", 0, 0, 0.2449]]}}, "notes_on_the_results": {"notes": ["The formation energy is relative to ferromagnetic fcc Co (lower in r²SCAN than its usual form), fcc Pd (ferromagnetic in r²SCAN, unlike the real metal; the moments lower that metal by about 10 meV per Pd atom) and tetragonal In."]}, "run_times": {"relaxation_and_ground_state": ["The learned potential PET-OMat, first guess at the structure, which DFT may not use (16 atoms): 8 s on 4 vCPUs (AMD EPYC).", "r²SCAN single point (16 atoms, 32 k-points, spin-polarised): 68 s on 4 vCPUs (Intel Xeon).", "r²SCAN relaxation, 4 runs (spin-polarised): from 38 s (16 atoms, 196 k-points, 5 steps) to 3.0 min (32 atoms, 100 k-points, 4 steps) on 16 vCPUs (Intel Xeon), summing to 9.3 min.", "r²SCAN single point (16 atoms, 243 k-points, light settings): 30 s on 4 vCPUs (Intel Xeon).", "r²SCAN single point, 11 runs (spin-polarised): from 7 s (16 atoms, 243 k-points, light settings) to 1.9 min (32 atoms, 128 k-points, light settings) on 16 vCPUs, summing to 7.2 min.", "r²SCAN single point with band energies (32 atoms, 324 k-points, bands at 69 k-points, spin-polarised): 3.9 min on 16 vCPUs (Intel Xeon).", "Together these used 5.5 vCPU-hours."]}}